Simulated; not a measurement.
{"formula": "Ca3MgGa", "space_group": "Cmcm", "property": "orbital make-up of the electronic states", "method": {"name": "r²SCAN, with Löwdin's projections of the states", "program": "our DFT code", "known_error": "In our tests on 61 crystals, our DFT code and VASP agreed within 0.05 eV on a centre and 1 point on a share nine times in ten, but another choice of orbitals often changes a share by 10 to 60% of itself, and typically moves a centre by 0.1 eV, or by 0.3 for an early metal's d and 0.7 for a metal's p."}, "notes": ["Our DFT code projects the states on free atoms' orbitals, made orthogonal by Löwdin's method, and our own script averages over energy, so counts and shares are approximate.", "A shell's centre is the mean energy of the middle 80% of its filled states, over all its element's atoms, and its marks are the means around their 10% and 90% points. Its count includes its share of the bonds, so a formally empty shell has one too.", "Energies are from the Fermi level, and states are counted down to −17 eV. A shell may have gaps between its marks, so its centre is a mean and needn't be a level. Weight in a distant band can pull a mark far out, and the centre too.", "Densities of states are of both spins, and are converged to about 5%, except beside narrow peaks and in dips. Those at the Fermi level are averaged over about 0.1 eV, so beside a steep edge they take in its tail.", "The rest of the states lies in shells that aren't named, such as most elements' outer s, or in no orbital, as between the atoms. Most metals' empty p shells aren't projected on, so their neighbours' counts and shares take in part of that weight.", "The empty d shell of Ca is projected on for the shares, and not for the counts.", "The d shell of Ca is wide enough to take in part of the neighbours' states, so its weight at the Fermi level can be too high."], "values": {"filled_shells": {"Ga 4s": {"electrons_per_atom": 1.7, "centre_eV": -5.66, "lower_mark_eV": -6.4, "upper_mark_eV": -2.8}, "Ga 4p": {"electrons_per_atom": 3.6, "centre_eV": -1.23, "lower_mark_eV": -3.0, "upper_mark_eV": -0.3}}, "states_at_the_fermi_level_per_eV_per_atom": 0.62, "mean_states_per_eV_per_atom_in_ranges_from_the_fermi_level": {"−1.5 to 0 eV": 0.68, "−0.3 to 0 eV": 0.67, "0 to 0.3 eV": 0.44, "0 to 1.5 eV": 0.67}, "shares_at_the_fermi_level_percent": {"Ca 3d": 52, "Ga 4p": 23, "the rest": 24}, "states_at_the_fermi_level_per_eV_per_atom_of_its_element": {"Ca 3d": 0.54, "Ga 4s": 0.015, "Ga 4p": 0.72}}, "structure": {"cell": {"a": 5.349, "b": 21.014, "c": 5.349}, "sites": [["Ca", "4c", 0, 0.0718, 0.25], ["Ca", "4c", 0, 0.2502, 0.25], ["Ca", "4c", 0, 0.4295, 0.25], ["Mg", "4c", 0, 0.6602, 0.25], ["Ga", "4c", 0, 0.839, 0.25]], "relaxed_in": "r²SCAN", "starting_structure": "a calculated one from the Alexandria database"}, "ground_state": {"method": "r²SCAN", "program": "our DFT code", "energy_above_hull_meV_per_atom": 70, "magnetic_order": "none"}, "notes_on_the_results": {"notes": ["Within 1.5 eV of the Fermi level the density of states, per eV and atom and averaged over about 0.1 eV, is highest (1.05) at +1.25 eV. Within 1.5 eV of the Fermi level it is lowest (0.37) at +0.25 eV."]}, "run_times": {"this_property": ["Our DFT code, r²SCAN single point with density of states, 2 runs (10 atoms, 7×7×7 k-mesh, 2,028-point k-mesh for the density of states): 34 to 40 s each on 16 vCPUs (AMD EPYC).", "Of these, the runs added for the analysis of the shells (methods run: r²SCAN) used 11 vCPU-minutes.", "Of these, the runs added for the analysis of the Fermi level (methods run: r²SCAN) used 9.1 vCPU-minutes.", "A calculation may also rest on runs that weren't added for it."]}}